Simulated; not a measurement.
{"formula": "LaNi2As2", "space_group": "P4/nmm", "property": "optical response and colour of a metal", "method": {"name": "r²SCAN", "program": "dft", "known_error": "In our tests on 21 metals, its reflectance near 633 nm missed the measured one by 4 percentage points in the median, but by 19 to 28 in copper, TiN and AuAl₂, and in an earlier test by 38 in VN."}, "notes": ["The spectrum is that of independent particles, without local fields or spin–orbit coupling. The free electrons' damping isn't calculated, but taken as 0.1 eV. The transitions between bands are smeared by 0.1 eV, and their lifetimes, which would smooth peaks and dips, are left out.", "A reflectance is a flat surface's at normal incidence, and the colour is that of its mirror reflection in daylight. They and ε are means over polarisations. The film is free-standing and has that mean ε, and the sunlight is AM1.5G. The sphere is far smaller than the wavelength, and a value for a range is a mean over photon energy.", "r²SCAN misplaces the f levels of La, so the transitions from or to them are unreliable.", "The lowest plasmon is taken as the first energy at which ε₁ rises through zero with an ε₂ under 2, or under 5 if that zero is sharp. The strongest peak of energy loss can lie far higher. Over 8 eV ε₁ often grazes zero, so the plasmon can be many eV wide, and another zero could have counted. Its energy hasn't been tested against measurement.", "The remaining notes are on the crystal's structure and ground state.", "A real form can lie above another if it is made at high pressure or temperature. DFT can also misrank two forms, as r²SCAN puts rutile above anatase, and hcp Co above bcc."], "caution": "The crystal's structure or ground state is in some doubt; see the notes after the results.", "structure": {"origin_choice": 2, "cell": {"a": 4.249, "c": 9.429}, "sites": [["La", "2c", 0.25, 0.25, 0.2468], ["Ni", "2a", 0.75, 0.25, 0], ["Ni", "2c", 0.25, 0.25, 0.6148], ["As", "2b", 0.75, 0.25, 0.5], ["As", "2c", 0.25, 0.25, 0.8722]], "relaxed_in": "r²SCAN", "starting_structure": "a calculated one from the Materials Project"}, "values": {"unscreened_plasma_energy_of_free_electrons_eV": 3.69, "least_unscreened_plasma_energy_over_polarisations_eV": 2.82, "polarisation_of_plasmon_and_onset": "across c", "lowest_plasmon_eV": 16.15, "interband_onset_eV": null, "reflectance_percent": {"450 nm": 44, "550 nm": 46, "633 nm": 45, "650 nm": 45}, "permittivity_at_633_nm": {"ε1": 2.9, "ε2": 14}, "interband_ε2": {"0.5 eV": 64, "0.75 eV": 46, "1 eV": 24, "1.25 eV": 19, "1.5 eV": 16, "2 eV": 14, "3 eV": 10, "5 eV": 7.9}, "colour_CIELAB": {"L*": 73, "a*": -2, "b*": 1, "C*": 2}, "sunlight_absorbed_by_an_opaque_piece_percent": 47, "daylight_through_a_10_nm_film_percent": 30, "width_of_hyperbolic_range_eV": 0.0, "absorption_of_a_small_sphere_in_water_um2_per_um3": {"400 to 700 nm": 17, "700 to 1350 nm": 7.7}, "mean_interband_ε2_from_800_to_2500_nm": 32}, "ground_state": {"method": "r²SCAN", "program": "dft", "energy_above_hull_meV_per_atom": 10, "magnetic_order": "none"}, "notes_on_the_results": {"notes": ["The free electrons' plasma energy is 3.69 eV (4.1 across c and 2.8 along c). The plasmon is given for light polarised across c, where the crystal conducts best. That polarisation's ε₁ first rises through zero at 1.43 eV, but with an ε₂ of 18 that is too damped to count as a plasmon. The lowest zero that is sharp, or has little loss, is the plasmon at 16.15 eV.", "Up to 8 eV, the mean ε₂ of the transitions between bands has local peaks of 13 at 4.2 eV and 11 at 6.0 eV. For light polarised across c, the ε₂ of the transitions between bands is already over 1 at 0.3 eV, the lowest energy that is looked at, so no onset is given. A clear window, in which it stays under 1 just above the plasmon, is looked for only where the plasmon lies under 5 eV.", "At 633 nm, depending on the polarisation, it reflects 48% across c and 39% along c, a contrast of 9 points.", "The absorption of a small sphere of it in water has no strong, clear peak between 0.5 and 5 eV, but rises to 57 μm² per μm³ by 5 eV. The sphere's plasmon needs ε₁ near −3.5 and a small ε₂.", "From 4.77 eV to 5.42 eV, ε₁ is negative for one polarisation and positive for another, and that is the widest of several such stretches. But to count as hyperbolic it has to be larger in size than ε₂ in both, and no such range is 0.05 eV wide. Within that stretch it comes nearest at 4.98 eV, where ε is −1.0 + 8.4i across c and 0.86 + 7.2i along c.", "The remaining notes are on the crystal's structure and ground state.", "The crystal lies 10 meV per atom above another structure of this formula, one from our own calculations in space group Pnma."]}, "run_times": {"this_property": ["r²SCAN single point with independent-particle optics (10 atoms, 384 k-points, 95 empty bands): 24 min on 4 vCPUs (AMD EPYC)."]}}